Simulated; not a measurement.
{"formula": "Hg2GeTe4", "space_group": "I-4", "property": "band gap under pressure", "method": {"name": "r²SCAN+rVV10, from cells of slightly less and more volume with the shape and atoms relaxed, at 0 K", "program": "dft", "known_error": "In our tests of r²SCAN on nine mostly stiff crystals without moments, the gap's dE/d ln V was on average 1.0 eV from the measured one and its dE/dP 7 meV per GPa, though a soft crystal's error per GPa can be many times that."}, "notes": ["The remaining notes are on the crystal's structure and ground state.", "The ground state's two gaps alone don't show whether spin–orbit coupling has inverted the bands.", "With spin–orbit coupling a gap in r²SCAN+rVV10 is usually too narrow, unless the bands are inverted, so it needn't be nearer the real one than the gap without."], "caution": "Some of these results are doubtful; see the notes after them.", "structure": {"cell": {"a": 6.129, "c": 12.134}, "sites": [["Hg", "2a", 0, 0, 0], ["Hg", "2c", 0, 0.5, 0.25], ["Ge", "2b", 0, 0, 0.5], ["Te", "8g", 0.1985, 0.2653, 0.6347]], "relaxed_in": "r²SCAN+rVV10", "starting_structure": "a calculated one, made by putting other elements into a structure from the Materials Project or the Crystallography Open Database and relaxing it with the learned potential PET-OMat"}, "values": {"gap_slope_with_pressure_meV_per_GPa": 4.3, "gap_slope_with_log_volume_eV": -0.14, "least_direct_gap_slope_with_log_volume_eV": -0.14, "hydrostatic_bulk_modulus_GPa": 32.7}, "ground_state": {"method": "r²SCAN+rVV10", "program": "dft", "energy_above_hull_meV_per_atom": 0, "band_gap_eV": 0.43, "band_gap_with_spin_orbit_eV": 0.19, "magnetic_order": "none"}, "notes_on_the_results": {"notes": ["With 2% less and more volume (steps of 0.02 in ln V), and the shape and atoms relaxed, the pressure changes by +0.69 and −0.62 GPa, which is a bulk modulus of 32.7 GPa. Each 1% of volume changes a by 0.26% and c by 0.47%.", "The r²SCAN+rVV10 gap changes by +2 meV when squeezed and by −4 meV when stretched, so dE/d ln V is −0.14 eV and dE/dP is 4.3 meV per GPa.", "The gap stays direct, so the least direct gap has nearly the same slope.", "A slope of under 1 eV in the volume is within the method's error, so even its sign is unsure.", "Spin–orbit coupling more than halves the gap in r²SCAN+rVV10, so these values, which leave it out, may be far off.", "The remaining notes are on the crystal's structure and ground state.", "In r²SCAN+rVV10, a gap as narrow as this crystal's is often half the real one, or less."]}, "run_times": {"this_property": ["r²SCAN+rVV10 relaxation in a fixed cell, 5 runs (7 atoms, 200 k-points): from 6 s (3 steps) to 20 s (4 steps) on 16 vCPUs, summing to 68 s.", "r²SCAN+rVV10 single point with band energies, 3 runs (7 atoms, 5×5×5 k-mesh, bands at 37 k-points): 22 to 27 s each on 4 vCPUs (Intel Xeon), summing to 76 s.", "Together these used 23 vCPU-minutes."]}}